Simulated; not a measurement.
{"formula": "WCoNi4", "space_group": "C2/m", "property": "plasma frequency and Fermi velocity", "method": {"name": "r²SCAN", "program": "The DFT code and BoltzTraP2 26.3.1", "known_error": "In our tests on 28 metals, its plasma frequencies missed the measured ones by 13% in the median and were mostly too high, most of all in the magnets Fe and FeSn, at 1.7 and 2.6 times the measured."}, "notes": ["BoltzTraP2 interpolated the bands from 2114 irreducible k-points. The sums over the Fermi surface are at 300 K, without spin–orbit coupling. The plasma frequency is Drude's, unscreened. All electrons are taken to have one mean free path λ, which isn't calculated. Correlations that make electrons heavier are left out.", "These are the figures of the magnetic order that is given, and can change much with that order.", "The remaining notes are on the crystal's structure and ground state.", "r²SCAN puts the magnetic metals Cr, Fe and Co too low in energy beside many of their compounds, so one that has been made can seem unstable, most of all where that element is among its competing phases.", "r²SCAN can give a metal moments that are too large, or that the real one lacks, and can choose the wrong order."], "values": {"plasma_frequency_eV": 3.0, "rms_fermi_velocity_1e5_m_per_s": 2.52, "resistivity_times_mean_free_path_1e-16_ohm_m2": 15.9, "lowest_plasma_frequency_eV": 2.75, "highest_plasma_frequency_eV": 3.22, "resistivity_times_mean_free_path_along_best_axis_1e-16_ohm_m2": 13.3, "resistivity_times_mean_free_path_along_worst_axis_1e-16_ohm_m2": 20.0, "spin_polarisation_of_current_percent": 2}, "structure": {"cell": {"a": 4.374, "b": 7.51, "c": 4.38, "beta": 109.07}, "sites": [["W", "2a", 0, 0, 0], ["Co", "2d", 0, 0.5, 0.5], ["Ni", "4g", 0, 0.335, 0], ["Ni", "4h", 0, 0.1681, 0.5]], "relaxed_in": "r²SCAN", "starting_structure": "a calculated one from the Alexandria database"}, "ground_state": {"method": "r²SCAN", "program": "dft", "energy_above_hull_meV_per_atom": 60, "magnetic_order": "ferromagnetic"}, "notes_on_the_results": {"notes": ["The plasma frequency is 3.22 eV at 5° from [101], 3.00 at 5° from [10−1] and 2.75 along b, with a root mean square of 3.00.", "The resistivity times λ is 13.3 × 10⁻¹⁶ Ω m² at 12° from [101], 15.7 at 12° from [10−1] and 20.0 along b, with a harmonic mean of 15.9.", "The mean plasma frequency is 2.14 eV for the majority spin and 2.09 eV for the minority spin, which add in squares. In these sums the two spins have 0.15 and 0.46 states per eV and atom, with root-mean-square velocities of 3.63 and 2.03 × 10⁵ m/s. With one relaxation time, the current's spin polarisation is 2%, in favour of the majority spin."]}, "run_times": {"this_property": ["r²SCAN single point with band energies, 9 runs (6 atoms, 1,452 k-points, spin-polarised): from 19 s (bands at 286 k-points) to 26 s (bands at 529 k-points) on 16 vCPUs (AMD EPYC), summing to 3.5 min.", "BoltzTraP2, band interpolation and Boltzmann transport, 3 runs (6 atoms): from 9 s (11 bands, 286 irreducible k-points) to 32 s (12 bands, 2,114 irreducible k-points) on 4 vCPUs (AMD EPYC), summing to 53 s.", "Together these used 59 vCPU-minutes."]}}